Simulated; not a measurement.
{"formula": "Na3AsS3", "space_group": "P2_13", "property": "spin–orbit splittings at the band edges", "method": {"name": "r²SCAN with spin–orbit coupling", "program": "dft", "known_error": "In our tests on 11 semiconductors with no atom heavier than tellurium, r²SCAN's split-off energies were typically 5% under the measured ones (in Carrier and Wei, arXiv:cond-mat/0403409), while its gaps are usually too narrow, and its spin splittings have had only one test against measurement (Sakano et al., arXiv:1205.3005)."}, "notes": ["The bands, and so the gap, were made self-consistent with spin–orbit coupling, with no atom moved.", "Coordinates of k are in the reciprocal axes of the conventional cell.", "The remaining notes are on the crystal's structure and ground state.", "The gap in r²SCAN is typically 20 to 30% too narrow, by our tests."], "caution": "The crystal's structure or ground state is in some doubt; see the notes after the results.", "values": {"r²SCAN_gap_without_the_coupling_eV": 2.89, "r²SCAN_gap_with_the_coupling_eV": 2.87, "valence_top_at": "near k = (0.37, 0, 0)", "conduction_bottom_at": "near k = (0.42, 0.42, 0.42)", "valence_spin_splitting_meV": 16, "conduction_spin_splitting_meV": 7}, "structure": {"cell": {"a": 8.533}, "sites": [["Na", "4a", 0.0814, 0.0814, 0.0814], ["Na", "4a", 0.3115, 0.3115, 0.3115], ["Na", "4a", 0.8183, 0.8183, 0.8183], ["As", "4a", 0.5278, 0.5278, 0.5278], ["S", "12b", 0.0016, 0.2245, 0.3948]], "relaxed_in": "r²SCAN", "starting_structure": "a measured one from the Crystallography Open Database"}, "ground_state": {"method": "r²SCAN", "program": "dft", "energy_above_hull_meV_per_atom": 0, "magnetic_order": "none"}, "notes_on_the_results": {"notes": ["Without the coupling, neither edge is a threefold level that lies clear of the other bands, so no split-off energy is given.", "Spins at the valence edge: the band's two branches lie 16 meV apart. The edge lies 0.092 Å⁻¹ from X, where time reversal makes them meet, and 11 meV higher than the band there. The mean of the two branches is higher at the edge too, and without the coupling the edge already lies 0.12 Å⁻¹ from X. So it has been moved by something besides the splitting, and no linear coefficient describes it. Close to X the band's branches part by 2αk, with α of 0.21 eV Å along [1 0 0] and next to nothing across it, which doesn't count as the edge's.", "Spins at the conduction edge: the band's two branches lie 7.3 meV apart. The edge lies 0.106 Å⁻¹ from R, where time reversal makes them meet, and 23 meV lower than the band there. That is more than the splitting, so the edge has been moved by something else, and no linear coefficient describes it.", "The remaining notes are on the crystal's structure and ground state.", "Learned potentials relaxed some other structures of this formula and put them higher, and DFT didn't calculate them, so one may still be lower."]}, "run_times": {"this_property": ["r²SCAN+SOC single point with band energies (28 atoms, 3×3×3 k-mesh, with a search for the band edges over many further k-points): 1.7 min on 16 vCPUs (AMD EPYC)."]}}